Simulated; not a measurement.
{"formula": "AuIn2", "space_group": "Fm-3m", "property": "relaxed structure and ground state", "method": {"name": "r²SCAN", "program": "dft", "spin_orbit_shift_from": {"band gap": "r²SCAN+SOC", "formation energy": "r²SCAN+SOC"}, "in_general": "The crystal is relaxed with density functional theory in a plane-wave PAW code, using r²SCAN, a meta-GGA functional, with spin. DFT starts from a learned potential's guess (PET-MAD or PET-OMat) where that lies near the starting structure, and from the starting structure too where the guess goes far. A few collinear magnetic orders are tried wherever a moment survives, and the relaxation keeps the starting symmetry unless such an order lowers it. All this is at 0 K, for perfectly ordered crystals, without zero-point energy, spin–orbit coupling, a Hubbard U or long-range dispersion forces."}, "structure": {"cell": {"a": 6.571}, "sites": [["Au", "4a", 0, 0, 0], ["In", "8c", 0.25, 0.25, 0.25]], "relaxed_in": "r²SCAN", "starting_structure": "a measured one from the Crystallography Open Database", "before_relaxation": {"space_group": "Fm-3m", "cell": {"a": 6.502}, "sites": [["Au", "4a", 0, 0, 0], ["In", "8c", 0.25, 0.25, 0.25]]}}, "values": {"volume_Å3_per_atom": 23.65, "density_g_per_cm3": 9.99, "formation_energy_eV_per_atom": -0.312, "cohesive_energy_eV_per_atom": 3.05, "band_gap_eV": 0.0, "formation_energy_with_spin_orbit_eV_per_atom": -0.33, "band_gap_with_spin_orbit_eV": 0.0, "magnetic_order": "none"}, "measured": ["Measured at an unlisted temperature: a = 6.502 Å (Wyckoff, Crystal Structures, volume 1, 1963; COD 9009001). The relaxed volume is 3.2% larger."], "notes_on_the_results": {"notes": ["Relaxed AuIn₂: space group Fm-3m, 3 atoms in the primitive cell, 23.65 Å³ per atom, 9.99 g/cm³", "Neighbours: Au has 8 In at 2.85 Å [cube]. In has 4 Au at 2.85 Å and 6 In at 3.29 Å.", "Formation energy: −0.312 eV per atom, from fcc Au (space group Fm-3m) and tetragonal In (space group I4/mmm).", "Magnetism: no moments. No lower state came from starting with parallel spins.", "Band gap (r²SCAN): none, so it is a metal. The density of states at the Fermi level, averaged over about 0.1 eV, is 0.33 per eV per atom.", "In r²SCAN it is a metal with spin–orbit coupling and without it. The coupling lowers the density of states at the Fermi level by 0.01 per eV per atom, to 0.32.", "In r²SCAN the coupling lowers the formation energy by 0.018 eV per atom, to −0.330."]}, "run_times": {"this_calculation": ["r²SCAN single point, 4 runs (3 atoms): from 2 s (432 k-points, light settings) to 5 s (5×5×5 k-mesh, spin-polarised) on 4 vCPUs, summing to 12 s.", "r²SCAN relaxation, 2 runs (3 atoms): 8 s (8×8×8 k-mesh, 2 steps) and 11 s (14×14×14 k-mesh, 4 steps) on 4 vCPUs (AMD EPYC).", "r²SCAN single point with band energies (3 atoms, 9×9×9 k-mesh, bands at 108 k-points): 3 s on 4 vCPUs (AMD EPYC).", "r²SCAN single point with density of states (3 atoms, 2,000 k-points): 8 s on 4 vCPUs (AMD EPYC).", "r²SCAN+SOC single point with density of states (3 atoms, 2,000 k-points): 6 s on 16 vCPUs (AMD EPYC).", "Together these used 4.4 vCPU-minutes."]}}